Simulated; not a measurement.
{"material": "amorphous SiO₂/largely crystalline HfO₂ with an oxide layer of Mg, at 3.6×10¹⁴ cations/cm²", "family": "thinner and thicker dipole layers between amorphous silica and largely crystalline hafnia", "design": {"dopant": "Mg", "codopant": null, "share": 50, "cations": 4}, "added_cations_1e14_per_cm2": {"Mg": 3.63}, "method": "Learned potentials made this structure. NEP89 quenched the two films, and PET-MAD relaxed them, and then, with every mass set to 25 u, melted the middle of the stack at 5000 K, held it at 3200 K for 4.5 ps, cooled it to 1400 K in 9 ps and then to 100 K, and relaxed it. r²SCAN at 500 eV (PAW, Γ point, dipole correction) then relaxed it for up to 12 steps, towards 0.12 eV/Å. Atoms tagged 0 stayed where the potentials put them, and those tagged 2 moved as one body. The undoped stacks' and crystalline oxides' values were calculated beforehand in the DFT code, with the same PAW files. A threshold shift is the vacuum step of a blank, which is the same stack with a layer of HfO₂, less this stack's. The blank's layer has as many cations as this one. What HSE06 adds to the blank is taken from a blank with eight. No cell was tested for whether bonds still join the silica to the hafnia.", "check_against_measurements": "At this dose the method failed its check. With La, Al and Y, mean shifts from the blank were 0.165 V off, where predicting no shift gives 0.166, though the three came out in the measured order. From the stack with no layer, which wasn't the check's zero, they were 0.05 V off. The measured values were interpolated or scaled from other doses, and the other elements and quantities are unchecked at this one. Measured with Mg alone, in other stacks: −0.2 V (Ritzenthaler et al., ICICDT 2015) and −0.5 V (Sato et al., VLSI Symposium 2008), both at unknown doses.", "limits": "There is no silicon channel, gate metal or fixed charge, and the layer was put at the interface by hand. The potentials have no explicit long-range electrostatics. PET-MAD's energies favour large dipoles more than r²SCAN's do, so it probably exaggerates differences between layers. The slab's free faces can set its gap. The melt's height is fixed by an assumed volume for each oxide, which the added thickness mostly repeats.", "note": "This is one small glass. Its step scatters from glass to glass by 0.6 to 1.2 V, depending on the layer, so only the mean of many is a prediction. A state's shares are as the DFT code divides it among the atoms, and another division would give other shares.", "zero_of_the_shifts": "The blank only adds HfO₂ to HfO₂, which should shift nothing, yet its vacuum step lies 0.21 ± 0.05 V from that of the stack with no layer, for an unknown cause. So the zero of these shifts is unsure by about that much, and those from the blank were mostly more negative than the measured ones.", "threshold_shift_of_all_cells_V": {"mean": -0.235, "standard_error": 0.078, "cells": 127, "mean_from_the_stack_with_no_layer": -0.021}, "r2SCAN": {"vacuum_step_hafnia_less_silica_eV": -0.256, "slab_gap_eV": 3.951, "highest_filled_state_shares": {"O": 0.96, "Si": 0.0, "Hf": 0.04, "Mg": 0.0}, "lowest_empty_state_shares": {"O": 0.44, "Si": 0.0, "Hf": 0.55, "Mg": 0.0}, "threshold_shift_V": -0.505, "largest_force_left_eV_per_angstrom": 0.114, "dopants": {"Mg": {"effective_coordination_number": 3.98, "oxygen_bond_angstrom": 2.025, "share_of_its_oxygens_on_Si": 0.38, "share_of_its_oxygens_on_Hf": 0.88}}, "Si_O_Si_bridges": 44, "oxygens_on_one_Si": 8, "O_O_bonds": 0}, "structure_from_the_learned_potentials": {"cell_angstrom": [10.5, 10.5, 27.0], "elements": "O Si O O O Si Si Si Si O O Si O O Si O O Si O O O Si O O O O O Si Si Si O O O O O Si O Si O Si O O O Si Si O O O Si Si O O Si O Si O O O O O O Si O O Si O O O O O O Si Hf O O Hf O Hf O Hf O O Hf O Hf O O O O O Hf Hf Hf O O Hf O O O Hf O Hf O Hf O O O O Hf Hf Hf Hf O Hf O O O Hf O O O O O Hf O Hf O O O O Hf O O O O Hf O O O O O Hf O O O O Mg Mg O O Mg Mg", "tags": "00010110100001111010110111100011010001011100000110011110100001100101011122221121112222111111222122112222111122111222211221212211111221112122221111111111", "positions_angstrom": [[9.705, 2.914, 5.11], [5.353, 4.503, 6.521], [2.316, 9.972, 5.635], [6.187, 3.877, 10.51], [0.91, 6.389, 7.45], [9.506, 5.579, 11.673], [5.183, 9.241, 11.212], [0.956, 6.766, 5.851], [1.905, 4.523, 10.967], [6.154, 0.969, 7.716], [7.594, 1.298, 5.548], [10.492, 2.656, 8.26], [0.578, 3.699, 7.165], [8.308, 8.321, 10.244], [5.982, 2.305, 10.756], [1.658, 7.484, 9.709], [1.839, 10.085, 10.229], [9.18, 1.547, 5.886], [5.419, 9.877, 9.747], [6.654, 5.392, 6.141], [9.612, 1.84, 12.007], [2.219, 8.558, 10.744], [1.204, 1.643, 8.638], [7.453, 1.596, 10.497], [0.608, 5.386, 11.561], [4.595, 10.279, 12.319], [8.803, 6.898, 12.39], [7.882, 5.614, 7.147], [3.874, 9.891, 6.171], [2.011, 6.292, 8.636], [1.859, 2.988, 11.287], [6.448, 6.353, 9.763], [5.508, 2.968, 6.004], [3.283, 5.271, 11.43], [10.183, 0.298, 5.537], [0.75, 9.684, 6.1], [4.953, 0.424, 5.468], [7.969, 6.944, 9.464], [9.308, 1.839, 7.485], [4.825, 1.075, 13.323], [9.829, 0.34, 9.858], [5.472, 2.158, 12.273], [0.666, 5.363, 5.028], [6.073, 1.426, 6.15], [3.725, 6.947, 6.334], [9.153, 5.271, 6.302], [5.13, 4.514, 8.142], [1.911, 4.857, 9.336], [9.352, 2.836, 13.265], [10.303, 4.247, 5.843], [4.221, 5.457, 5.876], [9.707, 2.971, 9.657], [0.753, 0.138, 9.064], [8.77, 9.429, 12.847], [6.3, 4.813, 9.233], [3.804, 10.355, 7.735], [9.018, 4.3, 12.598], [2.442, 7.147, 5.398], [4.506, 8.368, 6.096], [0.769, 9.697, 7.733], [0.193, 8.203, 5.634], [8.108, 8.312, 11.89], [6.455, 8.524, 11.916], [7.91, 7.113, 7.797], [4.909, 0.551, 8.685], [1.743, 8.238, 12.25], [7.689, 4.542, 8.368], [4.776, 1.795, 9.732], [3.37, 6.848, 7.93], [3.859, 8.254, 10.976], [9.002, 5.838, 10.123], [9.095, 1.685, 10.488], [0.845, 6.583, 21.534], [0.836, 2.581, 19.965], [0.844, 5.106, 20.15], [4.343, 1.329, 21.546], [6.444, 6.703, 16.818], [3.284, 6.733, 12.698], [2.594, 5.433, 21.966], [1.754, 1.539, 18.289], [5.126, 3.646, 15.732], [0.078, 7.604, 14.855], [6.092, 3.992, 20.439], [6.094, 0.181, 21.972], [0.841, 1.326, 21.545], [7.84, 10.36, 20.151], [8.066, 2.183, 14.044], [7.961, 4.297, 16.07], [6.138, 9.641, 18.281], [0.019, 2.766, 14.444], [6.762, 2.568, 15.642], [4.402, 10.371, 17.468], [7.843, 6.582, 21.536], [4.339, 7.83, 19.958], [0.843, 10.361, 20.144], [9.766, 3.42, 16.548], [2.591, 2.623, 21.92], [7.838, 2.582, 19.96], [2.628, 10.197, 18.415], [10.084, 8.569, 16.583], [6.095, 7.872, 21.913], [7.842, 1.331, 21.544], [4.344, 10.357, 20.157], [2.593, 3.991, 20.444], [0.503, 1.844, 16.87], [0.781, 10.03, 15.693], [3.154, 1.509, 16.725], [2.602, 3.446, 18.353], [6.092, 9.244, 20.441], [9.592, 9.247, 20.43], [4.862, 7.186, 15.816], [1.5, 1.168, 14.981], [9.152, 6.876, 17.523], [4.343, 6.577, 21.541], [2.586, 7.875, 21.911], [9.585, 2.627, 21.922], [7.838, 7.832, 19.951], [1.53, 6.334, 15.681], [1.175, 7.56, 17.262], [9.594, 5.437, 21.964], [4.342, 5.106, 20.15], [8.235, 9.717, 15.994], [9.593, 7.878, 21.901], [4.484, 3.236, 17.528], [4.339, 2.578, 19.961], [2.591, 9.243, 20.436], [6.068, 4.202, 18.318], [4.82, 7.01, 13.853], [9.476, 4.267, 18.354], [4.316, 9.066, 16.077], [7.681, 5.548, 17.733], [9.594, 0.183, 21.961], [6.093, 5.431, 21.964], [9.538, 9.703, 18.307], [0.644, 4.84, 16.507], [7.857, 0.096, 17.747], [2.588, 0.18, 21.965], [5.704, 1.552, 17.263], [7.842, 5.11, 20.148], [0.845, 7.832, 19.947], [6.09, 2.623, 21.915], [9.591, 3.994, 20.445], [8.273, 1.869, 16.868], [2.122, 5.865, 13.879], [5.941, 0.851, 14.485], [3.406, 6.1, 16.411], [2.123, 1.295, 12.003], [0.321, 6.139, 18.353], [3.323, 1.464, 13.775], [1.024, 0.363, 13.258], [7.844, 0.045, 14.215], [0.3, 9.044, 13.503]]}, "structure_after_r2SCAN": {"cell_angstrom": [10.5, 10.5, 27.0], "elements": "O Si O O O Si Si Si Si O O Si O O Si O O Si O O O Si O O O O O Si Si Si O O O O O Si O Si O Si O O O Si Si O O O Si Si O O Si O Si O O O O O O Si O O Si O O O O O O Si Hf O O Hf O Hf O Hf O O Hf O Hf O O O O O Hf Hf Hf O O Hf O O O Hf O Hf O Hf O O O O Hf Hf Hf Hf O Hf O O O Hf O O O O O Hf O Hf O O O O Hf O O O O Hf O O O O O Hf O O O O Mg Mg O O Mg Mg", "tags": "00010110100001111010110111100011010001011100000110011110100001100101011122221121112222111111222122112222111122111222211221212211111221112122221111111111", "positions_angstrom": [[9.705, 2.914, 5.11], [5.353, 4.503, 6.521], [2.316, 9.972, 5.635], [6.17, 3.895, 10.506], [0.91, 6.389, 7.45], [9.479, 5.668, 11.628], [5.108, 9.24, 11.217], [0.956, 6.766, 5.851], [1.86, 4.543, 10.947], [6.154, 0.969, 7.716], [7.594, 1.298, 5.548], [10.492, 2.656, 8.26], [0.578, 3.699, 7.165], [8.217, 8.398, 10.219], [5.947, 2.32, 10.705], [1.632, 7.484, 9.697], [1.822, 10.091, 10.202], [9.18, 1.547, 5.886], [5.393, 9.889, 9.76], [6.654, 5.392, 6.141], [9.452, 1.89, 11.982], [2.177, 8.569, 10.732], [1.204, 1.643, 8.638], [7.399, 1.601, 10.393], [0.58, 5.451, 11.517], [4.499, 10.302, 12.288], [8.784, 6.993, 12.338], [7.882, 5.614, 7.147], [3.874, 9.891, 6.171], [2.011, 6.292, 8.636], [1.746, 3.013, 11.245], [6.432, 6.368, 9.744], [5.508, 2.968, 6.004], [3.234, 5.27, 11.434], [10.183, 0.298, 5.537], [0.75, 9.684, 6.1], [4.953, 0.424, 5.468], [7.933, 7.004, 9.453], [9.308, 1.839, 7.485], [4.71, 1.122, 13.262], [9.809, 0.361, 9.848], [5.428, 2.159, 12.212], [0.666, 5.363, 5.028], [6.073, 1.426, 6.15], [3.725, 6.947, 6.334], [9.153, 5.271, 6.302], [5.13, 4.514, 8.142], [1.909, 4.854, 9.314], [9.198, 2.936, 13.191], [10.303, 4.247, 5.843], [4.221, 5.457, 5.876], [9.687, 2.988, 9.635], [0.733, 0.145, 9.059], [8.656, 9.538, 12.798], [6.3, 4.825, 9.228], [3.804, 10.355, 7.735], [8.932, 4.398, 12.51], [2.442, 7.147, 5.398], [4.506, 8.368, 6.096], [0.769, 9.697, 7.733], [0.193, 8.203, 5.634], [8.031, 8.384, 11.869], [6.376, 8.519, 11.917], [7.91, 7.113, 7.797], [4.909, 0.551, 8.685], [1.656, 8.275, 12.228], [7.689, 4.542, 8.368], [4.733, 1.817, 9.69], [3.37, 6.848, 7.93], [3.803, 8.254, 10.957], [9.001, 5.926, 10.076], [9.039, 1.705, 10.444], [0.535, 6.785, 21.395], [0.526, 2.783, 19.826], [0.534, 5.308, 20.011], [4.033, 1.531, 21.407], [6.216, 6.915, 16.729], [3.113, 6.726, 12.711], [2.284, 5.635, 21.827], [1.446, 1.742, 18.181], [4.868, 3.83, 15.544], [-0.082, 7.711, 14.766], [5.782, 4.194, 20.301], [5.784, 0.383, 21.833], [0.531, 1.528, 21.406], [7.53, 10.562, 20.012], [7.9, 2.34, 13.982], [7.691, 4.449, 15.959], [5.834, 9.839, 18.14], [-0.128, 2.882, 14.346], [6.492, 2.732, 15.534], [4.103, 10.601, 17.368], [7.533, 6.784, 21.397], [4.029, 8.032, 19.819], [0.533, 10.563, 20.005], [9.484, 3.558, 16.426], [2.281, 2.825, 21.781], [7.528, 2.784, 19.821], [2.325, 10.406, 18.282], [9.831, 8.688, 16.477], [5.785, 8.074, 21.774], [7.532, 1.533, 21.405], [4.034, 10.559, 20.018], [2.283, 4.193, 20.305], [0.181, 1.972, 16.781], [0.457, 10.189, 15.525], [2.815, 1.694, 16.555], [2.291, 3.645, 18.205], [5.782, 9.446, 20.302], [9.282, 9.449, 20.291], [4.602, 7.396, 15.809], [1.296, 1.31, 14.89], [8.888, 7.027, 17.411], [4.033, 6.779, 21.402], [2.276, 8.077, 21.772], [9.275, 2.829, 21.783], [7.528, 8.034, 19.812], [1.328, 6.453, 15.631], [0.931, 7.708, 17.181], [9.284, 5.639, 21.825], [4.032, 5.308, 20.012], [7.988, 9.809, 15.894], [9.283, 8.08, 21.762], [4.167, 3.502, 17.341], [4.029, 2.78, 19.822], [2.281, 9.445, 20.297], [5.754, 4.418, 18.17], [4.602, 7.15, 13.863], [9.181, 4.414, 18.218], [3.988, 9.274, 15.994], [7.406, 5.697, 17.622], [9.284, 0.385, 21.823], [5.783, 5.633, 21.825], [9.272, 9.855, 18.178], [0.358, 4.992, 16.405], [7.585, 0.218, 17.619], [2.278, 0.382, 21.826], [5.359, 1.798, 17.141], [7.532, 5.312, 20.01], [0.535, 8.034, 19.808], [5.78, 2.825, 21.776], [9.281, 4.196, 20.306], [7.973, 1.999, 16.769], [1.959, 5.841, 13.875], [5.801, 0.934, 14.446], [3.206, 6.218, 16.411], [2.11, 1.342, 11.947], [0.043, 6.289, 18.232], [3.225, 1.561, 13.678], [0.945, 0.467, 13.149], [7.714, 0.188, 14.148], [0.196, 9.189, 13.477]]}, "run_times": ["melt and quench of 2 cells with the learned potential PET-MAD, 64 runs (152 atoms): 2,771 to 5,399 s each on 4 vCPUs (AMD EPYC, Intel Xeon).", "r²SCAN relaxation, 128 runs (152 atoms): 72 to 537 s each on 16 vCPUs (AMD EPYC, Intel Xeon).", "HSE06 single point, 4 runs (152 atoms): 340 to 747 s each on 16 vCPUs (AMD EPYC, Intel Xeon)."]}